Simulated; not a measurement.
{"formula": "Na3Tl3IrO8", "space_group": "R-3m", "property": "Mössbauer parameters", "of": {"nucleus": "193Ir"}, "method": {"name": "r²SCAN", "program": "dft", "known_error": "These runs use the DFT code's usual PAW data, as the ground state did."}, "notes": ["The hyperfine field rests on the calculated magnetic order, leaves out its orbital and dipolar parts, which can be as large, and isn't given as a value. It has hardly been tested at this nucleus, and may be several times off.", "Spin–orbit coupling is left out, which can move the gradients at and beside Tl and Ir. In our tests it moved some heavy elements' by next to nothing, and Bi's in Bi₂Se₃ by over half.", "The gradients are those of the magnetic state, whose order, uneven filling of the orbitals or slight distortion can give a site a gradient or an asymmetry that the structure's symmetry forbids.", "The gradient at Ir depends on how its open d shell is filled, which spin–orbit coupling, left out here, can change. In our tests on four salts of Fe with nearly degenerate d orbitals, the splittings were mostly 1.6 to 3 times too large.", "The remaining notes are on the crystal's structure and ground state.", "Without a U, r²SCAN can turn an insulating oxide or halide with moments into a metal.", "The magnetic orders were compared without spin–orbit coupling, which is strong on Ir, and can change which is lowest.", "r²SCAN can give a metal moments that are too large, or that the real one lacks, and can choose the wrong order."], "caution": "The crystal's structure or ground state is in some doubt; see the notes after the results.", "values": {"sites": {"Ir": {"isomer_shift_mm_per_s": -0.26, "quadrupole_splitting_mm_per_s": 2.75, "Vzz_1e21_V_per_m2": 17.8, "asymmetry": 0, "Vzz_axis": "along c", "contact_hyperfine_field_T": null}}}, "structure": {"cell": {"a": 6.705, "c": 16.248}, "sites": [["Na", "9d", 0.5, 0, 0.5], ["Tl", "9e", 0.5, 0, 0], ["Ir", "3a", 0, 0, 0], ["O", "6c", 0, 0, 0.2565], ["O", "18h", 0.1434, 0.8566, 0.0667]], "relaxed_in": "r²SCAN", "starting_structure": "a calculated one from the Alexandria database"}, "ground_state": {"method": "r²SCAN", "program": "dft", "energy_above_hull_meV_per_atom": 8, "magnetic_order": "ferromagnetic", "kind_of_order_is_decided_in_this_method": false}, "notes_on_the_results": {"notes": ["The parameters are for atoms at rest. Velocities are for the γ ray of 73 keV. The splitting has the sign of eQVzz, for the ground level's tabulated quadrupole moment Q of +751 mb (Stone, IAEA, INDC(NDS)-0833, 2021).", "At Ir the calculation gives a contact hyperfine field of −26.0 T, counted as positive along the crystal's net spin moment.", "By Löwdin's projections in the DFT code, Ir's d orbitals hold 6.88 electrons, and dxy + dx²−y² − (dxz + dyz)/2 − dz² is +0.08, with z along the axis of Vzz. These counts move charge from anions to cations, so they compare only between sites with like neighbours, and to about 0.03 electron. A positive imbalance makes Vzz more positive, but uneven p orbitals, which aren't counted, often outweigh it.", "The isomer shift is against Ir metal, from the density at the nucleus by a straight line that is fitted to the measured shifts of 7 sites. So few sites make the known error itself unsure, and five of them are complex ions, which we calculated in salts of our own choice.", "The remaining notes are on the crystal's structure and ground state.", "The magnetic order is undecided, since the lowest states are too close to rank with confidence.", "The Ir ions lie on a symmetry axis and, by a rough count from the net moment, may have their d level partly filled. Uniform strains that split it led to no clearly lower state, but no run started from a Jahn–Teller distortion that alternates from ion to ion. So r²SCAN could have missed a gap that needs such a distortion, or an order of the orbitals or charges."]}, "run_times": {"this_property": ["r²SCAN single point with electric field gradients (15 atoms, 1,024 k-points, spin-polarised): 76 s on 16 vCPUs (Intel Xeon).", "r²SCAN single point with electric field gradients on a coarser k-mesh as a check (15 atoms, 432 k-points, spin-polarised): 60 s on 4 vCPUs (Intel Xeon).", "r²SCAN single point (15 atoms, 8×8×8 k-mesh, spin-polarised): 46 s on 16 vCPUs (Intel Xeon).", "Together these used 37 vCPU-minutes."]}}